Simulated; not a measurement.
{"formula": "Ni14IrPt", "space_group": "Amm2", "property": "relaxed structure and formation energy", "method": {"name": "r²SCAN", "program": "dft", "known_error": "On magnetic metals in our tests, it missed measured formation enthalpies by 0.08 eV per atom and volumes by 2% on average. Its competing phases and elements may have used any of our builds. Put on one zero, their energies agreed within 0.13 meV per atom in nine of ten, but about one magnetic run in fifty ended in another state."}, "notes": ["A learned potential took the relaxation's first steps, and DFT finished it. No distortion of lower symmetry was looked for, except any that an order of spins or orbitals brings, so the crystal may be unstable against one.", "The values with spin–orbit coupling rest on a further run, with no atom moved and the spins started along c. All the others leave it out.", "The hull is built from a list of measured and predicted phases of these elements, in the same method. Most of those were relaxed by a learned potential and then loosely by DFT, which in a few left the potential's cell as it was.", "In our tests the cohesive energies of 22 transition metals missed by 0.4 eV per atom on average, and a compound carries its elements' errors in proportion.", "The states at the Fermi level are averaged over about 0.1 eV.", "A label such as Ni1 counts that element's sites, in the structure's order.", "The formation energy is relative to ferromagnetic fcc Ni, fcc Ir and fcc Pt.", "Our list of phases has no other structure of this formula, so none was compared.", "r²SCAN can give a metal moments that are too large, or that the real one lacks, and can choose the wrong order."], "structure": {"cell": {"a": 8.174, "b": 5.098, "c": 8.643}, "sites": [["Ni", "2a", 0, 0, -0.0004], ["Ni", "2a", 0, 0, 0.5], ["Ni", "4c", 0.2427, 0, 0.1663], ["Ni", "4c", 0.2453, 0, 0.6674], ["Ni", "4d", 0, 0.2492, 0.75], ["Ni", "4e", 0.5, 0.2494, 0.5874], ["Ni", "8f", 0.242, 0.2477, 0.9199], ["Ir", "2b", 0.5, 0, 0.8387], ["Pt", "2b", 0.5, 0, 0.3384]], "relaxed_in": "r²SCAN", "before_relaxation": {"source": "a calculated one from the Alexandria database", "space_group": "Amm2", "cell": {"a": 8.257, "b": 5.139, "c": 8.728}, "sites": [["Ni", "2a", 0, 0, 0], ["Ni", "2a", 0, 0, 0.5001], ["Ni", "4c", 0.2422, 0, 0.1668], ["Ni", "4c", 0.2454, 0, 0.6679], ["Ni", "4d", 0, 0.2493, 0.7496], ["Ni", "4e", 0.5, 0.2495, 0.5872], ["Ni", "8f", 0.2422, 0.2478, 0.9197], ["Ir", "2b", 0.5, 0, 0.8381], ["Pt", "2b", 0.5, 0, 0.3378]]}}, "values": {"formation_energy_eV_per_atom": 0.018, "energy_above_hull_meV_per_atom": 43, "cohesive_energy_eV_per_atom": 4.85, "band_gap_eV": 0.0, "states_at_fermi_level_per_eV_per_atom": 1.05, "unenhanced_sommerfeld_coefficient_mJ_per_K2_per_mol_of_atoms": 2.47, "density_g_per_cm3": 11.15, "volume_Å3_per_atom": 11.26, "magnetic_order": "ferromagnetic", "kind_of_order_is_decided_in_this_method": true, "net_moment_μB_per_formula_unit": 11.01, "formation_energy_with_spin_orbit_eV_per_atom": 0.016, "band_gap_with_spin_orbit_eV": 0.0, "states_at_fermi_level_with_spin_orbit_per_eV_per_atom": 1.07, "dimensions_of_bonding": 3, "is_polar": true, "nearest_neighbours_Å": {"Ni–Ni": 2.45, "Ni–Ir": 2.5, "Ni–Pt": 2.5}, "neighbours": {"Ni1, Ni2 and Ni5": "12 Ni at 2.45 to 2.56 Å [anticuboctahedron]", "Ni3": "11 Ni at 2.45 to 2.55 Å and 1 Pt at 2.58 Å [cuboctahedron]", "Ni4": "11 Ni at 2.47 to 2.55 Å and 1 Ir at 2.55 Å [cuboctahedron]", "Ni6": "2 Pt at 2.50 and 2.52 Å, 2 Ir at 2.50 and 2.52 Å and 8 Ni (3 at 2.54, 3 at 2.55 and 2 at 2.56 Å) [anticuboctahedron]", "Ni7": "10 Ni at 2.45 to 2.57 Å, 1 Ir at 2.56 Å and 1 Pt at 2.57 Å [cuboctahedron]", "Ir": "10 Ni at 2.50 to 2.56 Å and 2 Pt at 2.55 Å [anticuboctahedron]", "Pt": "10 Ni at 2.50 to 2.58 Å and 2 Ir at 2.55 Å [anticuboctahedron]"}, "lowest_mixture_of_other_formulas": [{"formula": "Ni", "share_of_atoms": 0.625}, {"formula": "Ni3Pt", "space_group": "Pm-3m", "share_of_atoms": 0.25, "formation_energy_eV_per_atom": -0.09, "structure_is_from": "the Materials Project"}, {"formula": "NiIr", "space_group": "I4_1/amd", "share_of_atoms": 0.125, "formation_energy_eV_per_atom": -0.021, "structure_is_from": "Alexandria"}], "energy_above_that_mixture_meV_per_atom": 43}, "run_times": {"relaxation_and_ground_state": ["The learned potential PET-OMat, first guess at the structure, which DFT may not use (16 atoms): 9 s on 4 vCPUs (AMD EPYC).", "r²SCAN single point, 2 runs (16 atoms): 57 s (256 k-points, light settings) and 62 s (48 k-points, spin-polarised) on 4 vCPUs (Intel Xeon).", "r²SCAN single point, 14 runs (16 atoms): from 19 s (256 k-points, spin-polarised, light settings) to 1.7 min (1,200 k-points, spin-polarised) on 16 vCPUs, summing to 9.8 min.", "r²SCAN relaxation, 2 runs (16 atoms, 240 k-points): 28 s (6 steps) and 51 s (spin-polarised, 5 steps) on 16 vCPUs (Intel Xeon).", "r²SCAN single point with band energies (16 atoms, 1,200 k-points, bands at 219 k-points, spin-polarised): 99 s on 16 vCPUs (AMD EPYC).", "r²SCAN single point with density of states (16 atoms, 108 k-points, 864-point k-mesh for the density of states, spin-polarised): 44 s on 16 vCPUs (Intel Xeon).", "r²SCAN+SOC single point with density of states (16 atoms, 108 k-points, 864-point k-mesh for the density of states): 3.2 min on 16 vCPUs (Intel Xeon).", "Together these used 4.6 vCPU-hours."]}}